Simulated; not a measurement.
{"formula": "CaMn2AsN", "space_group": "Cmcm", "property": "band gap and magnetic moments under pressure", "method": {"name": "r²SCAN, from cells of slightly less and more volume with the shape and atoms relaxed, at 0 K", "program": "dft", "known_error": "In our tests of r²SCAN on nine mostly stiff crystals without moments, the gap's dE/d ln V was on average 1.0 eV from the measured one and its dE/dP 7 meV per GPa, though a soft crystal's error per GPa can be many times that, and those tests say nothing of a magnet's slopes."}, "notes": ["The remaining notes are on the crystal's structure and ground state.", "r²SCAN can choose the wrong magnetic order, or give one to a crystal that really has none."], "caution": "Some of these results are doubtful; see the notes after them.", "structure": {"cell": {"a": 3.763, "b": 11.662, "c": 7.257}, "sites": [["Ca", "4c", 0, 0.4666, 0.25], ["Mn", "8f", 0, 0.1573, 0.0527], ["As", "4c", 0, 0.7368, 0.25], ["N", "4a", 0, 0, 0]], "relaxed_in": "r²SCAN", "starting_structure": "a calculated one, made by putting other elements into a structure from the Materials Project or the Crystallography Open Database and relaxing it with the learned potential PET-OMat"}, "values": {"gap_slope_with_pressure_meV_per_GPa": null, "gap_slope_with_log_volume_eV": null, "least_direct_gap_slope_with_log_volume_eV": 4.39, "log_moment_slope_with_log_volume": 0.75, "hydrostatic_bulk_modulus_GPa": 72.6}, "ground_state": {"method": "r²SCAN", "program": "dft", "energy_above_hull_meV_per_atom": 5, "band_gap_eV": 0.62, "magnetic_order": "antiferromagnetic"}, "notes_on_the_results": {"notes": ["With 2% less and more volume (steps of 0.02 in ln V), and the shape and atoms relaxed, in the same magnetic order, the pressure changes by +1.50 and −1.40 GPa, which is a bulk modulus of 72.6 GPa. Each 1% of volume changes a by 0.33%, b by 0.43% and c by 0.24%.", "The r²SCAN gap changes by −81 meV when squeezed and by +70 meV when stretched. Those make no single slope, as the top of the valence bands moves to another k-point when stretched. The squeezed side alone gives a dE/d ln V of 4.05 eV and the stretched side 3.52, and neither counts as a result.", "The least direct gap changes by −88 meV when squeezed and by +88 meV when stretched, so its dE/d ln V is 4.39 eV and its dE/dP is −60.4 meV per GPa.", "The integral of the spin density's size, which is 1.61 μB per atom, changes by −1.56% when squeezed and by +1.45% when stretched, so d ln m/d ln V is 0.75.", "The remaining notes are on the crystal's structure and ground state.", "Without a U, the gap in r²SCAN of a compound with moments on an open d shell can be several times too narrow."]}, "run_times": {"this_property": ["r²SCAN relaxation in a fixed cell, 6 runs (10 atoms, 240 k-points, spin-polarised): from 13 s (1 step) to 29 s (5 steps) on 16 vCPUs (AMD EPYC), summing to 2.1 min.", "r²SCAN single point with band energies, 3 runs (10 atoms, 240 k-points, bands at 51 k-points, spin-polarised): 15 to 16 s each on 16 vCPUs (AMD EPYC), summing to 46 s.", "Together these used 45 vCPU-minutes."]}}